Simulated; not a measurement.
{"formula": "Tl2ZrI8", "space_group": "C2/m", "property": "electric field gradients and quadrupole couplings", "method": {"name": "r²SCAN+rVV10", "program": "dft", "known_error": "In our tests on 74 crystals, 83 quadrupole couplings of various elements lay typically 10% from the measured ones, and within 25% four times in five, though small ones can be far off."}, "notes": ["The gradients are for atoms at rest. Vzz is the tensor's principal value of largest size. A coupling is the size of eQVzz/h, for the isotope's tabulated quadrupole moment Q (Stone, IAEA, INDC(NDS)-0833, 2021). A site's number counts its element's sites in the structure's order.", "Spin–orbit coupling is left out, which can move the gradients at and beside Tl and I. In our tests it moved some heavy elements' by next to nothing, and Bi's in Bi₂Se₃ by over half.", "We haven't compared a gradient at Tl with measurement, so the known error doesn't cover it.", "The remaining notes are on the crystal's structure and ground state.", "With spin–orbit coupling a gap in r²SCAN+rVV10 is usually too narrow, so it needn't be nearer the real one than the gap without."], "caution": "The crystal's structure or ground state is in some doubt; see the notes after the results.", "structure": {"cell": {"a": 12.596, "b": 10.312, "c": 7.235, "beta": 94.23}, "sites": [["Tl", "4i", 0.3253, 0, 1.0181], ["Zr", "2a", 0, 0, 0], ["I", "4i", 0.1573, 0, 0.312], ["I", "4i", 0.4384, 0, 0.6571], ["I", "8j", 0.1201, 0.19, 0.816]], "relaxed_in": "r²SCAN+rVV10", "starting_structure": "a calculated one from the Alexandria database"}, "values": {"sites": {"Tl": {"Vzz_1e21_V_per_m2": -17.7, "asymmetry": 0.2}, "Zr": {"Vzz_1e21_V_per_m2": -1.41, "asymmetry": 0.41, "isotope": "91Zr", "quadrupole_coupling_size_MHz": 5.99, "highest_NQR_line_MHz": 1.74}, "I1": {"Vzz_1e21_V_per_m2": -29.0, "asymmetry": 0.28, "Vzz_axis": "along b", "isotope": "127I", "quadrupole_coupling_size_MHz": 483, "highest_NQR_line_MHz": 143}, "I2": {"Vzz_1e21_V_per_m2": 114, "asymmetry": 0.13, "Vzz_axis": "along its bonds to I and Tl", "isotope": "127I", "quadrupole_coupling_size_MHz": 1889, "highest_NQR_line_MHz": 565}, "I3": {"Vzz_1e21_V_per_m2": 19.4, "asymmetry": 0.2, "Vzz_axis": "towards a neighbouring Zr", "isotope": "127I", "quadrupole_coupling_size_MHz": 323, "highest_NQR_line_MHz": 96.0}}}, "ground_state": {"method": "r²SCAN+rVV10", "program": "dft", "energy_above_hull_meV_per_atom": 81, "magnetic_order": "none"}, "notes_on_the_results": {"notes": ["By Löwdin's projections, I1's p orbital along the axis of Vzz holds 1.88 electrons, and the two across it 1.66 each on average; I2's p orbital along the axis of Vzz holds 1.19 electrons, and the two across it 1.91 each on average; I3's p orbital along the axis of Vzz holds 1.66 electrons, and the two across it 1.79 each on average. These counts move charge from anions to cations, so they compare only between sites with like neighbours, and to about 0.03 electron. In our tests such counts followed large changes of a gradient, but not always those of about 10%.", "The remaining notes are on the crystal's structure and ground state.", "At its size, the gap in r²SCAN+rVV10 is typically 20 to 40% too narrow, by our tests, and can be under half the real one."]}, "run_times": {"this_property": ["r²SCAN+rVV10 single point with electric field gradients (11 atoms, 80 k-points): 14 s on 16 vCPUs (Intel Xeon).", "r²SCAN+rVV10 single point (11 atoms, 80 k-points): 18 s on 16 vCPUs (Intel Xeon).", "Together these used 8.5 vCPU-minutes."]}}